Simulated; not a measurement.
{"formula": "MgTiIr2", "space_group": "P4/mmm", "property": "orbital make-up of the electronic states", "method": {"name": "r²SCAN, with Löwdin's projections of the states", "program": "our DFT code", "known_error": "In our tests on 61 crystals, our DFT code and VASP agreed within 0.05 eV on a centre and 1 point on a share nine times in ten, but another choice of orbitals often changes a share by 10 to 60% of itself, and typically moves a centre by 0.1 eV, or by 0.3 for an early metal's d and 0.7 for a metal's p."}, "notes": ["Our DFT code projects the states on free atoms' orbitals, made orthogonal by Löwdin's method, and our own script averages over energy, so counts and shares are approximate.", "A shell's centre is the mean energy of the middle 80% of its filled states, over all its element's atoms, and its marks are the means around their 10% and 90% points. Its count includes its share of the bonds, so a formally empty shell has one too.", "Energies are from the Fermi level, and states are counted down to −12 eV, or −17 for Ti 3d. A shell may have gaps between its marks, so its centre is a mean and needn't be a level. Weight in a distant band can pull a mark far out, and the centre too.", "Densities of states are of both spins, and are converged to about 5%, except beside narrow peaks and in dips. Those at the Fermi level are averaged over about 0.1 eV, so beside a steep edge they take in its tail.", "The rest of the states lies in shells that aren't named, such as most elements' outer s, or in no orbital, as between the atoms. Most metals' empty p shells aren't projected on, so their neighbours' counts and shares take in part of that weight.", "These states are calculated without spin–orbit coupling, which would split Ir 5d."], "caution": "Some of these results are doubtful; see the notes after them.", "values": {"filled_shells": {"Ti 3d": {"electrons_per_atom": 2.8, "centre_eV": -3.57, "lower_mark_eV": -5.6, "upper_mark_eV": -1.3}, "Ir 5d": {"electrons_per_atom": 8.2, "centre_eV": -3.56, "lower_mark_eV": -5.4, "upper_mark_eV": -1.9}}, "states_at_the_fermi_level_per_eV_per_atom": 0.15, "mean_states_per_eV_per_atom_in_ranges_from_the_fermi_level": {"−1.5 to 0 eV": 0.25, "−0.3 to 0 eV": 0.081, "0 to 0.3 eV": 0.25, "0 to 1.5 eV": 0.99}, "shares_at_the_fermi_level_percent": {"Ir 5d": 73, "Ti 3d": 17, "the rest": 10}, "states_at_the_fermi_level_per_eV_per_atom_of_its_element": {"Ti 3d": 0.11, "Ir 5d": 0.22}}, "structure": {"cell": {"a": 3.097, "c": 6.159}, "sites": [["Mg", "1a", 0, 0, 0], ["Ti", "1b", 0, 0, 0.5], ["Ir", "2h", 0.5, 0.5, 0.262]], "relaxed_in": "r²SCAN", "starting_structure": "a calculated one from the Open Quantum Materials Database"}, "ground_state": {"method": "r²SCAN", "program": "our DFT code", "energy_above_hull_meV_per_atom": 11, "magnetic_order": "none"}, "notes_on_the_results": {"notes": ["Averaged over about 0.1 eV, the curve that gives the ranges' means has 0.064 at its own Fermi level, so the figures at the Fermi level depend much on how the states are smeared and sampled.", "Within 1.5 eV of the Fermi level the density of states, per eV and atom and averaged over about 0.1 eV, is highest (1.48) at +0.85 eV. Within 1.5 eV of the Fermi level it is lowest (0.064) at the Fermi level.", "The remaining notes are on the crystal's structure and ground state.", "The crystal lies 11 meV per atom above another structure of this formula, one from the Materials Project in space group Fm-3m."]}, "run_times": {"this_property": ["Our DFT code, r²SCAN single point with density of states (4 atoms, 726 k-points, 4,851-point k-mesh for the density of states): 15 s on 4 vCPUs (AMD EPYC)."]}}